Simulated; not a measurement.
{"series": "Rh(PF3)2*, on the clean faces of conductors", "what_changes": "the face", "about": "These values are gathered from the members' own records, and the series may have further members that aren't given here. A pair of members is compared in the methods that have both. The methods disagree on it if two put it in opposite orders, each by more than any stated margin, and it's otherwise too close to tell if one is within that margin. Signs are counted likewise. A percentage is null where the mean size is within the margin. Agreement between methods doesn't show that they're right.", "quantities": [{"quantity": "the energy of Rh(solid) + 6 HF(g) + 2 PH3(g) → Rh(PF3)2* + 6 H2(g), in eV", "methods_and_checks": ["Plane-wave PAW DFT. rev-vdW-DF2 made the structures and vibrations, from starts that learned potentials proposed, and r²SCAN+rVV10, optB88-vdW and RPBE are single points on those structures. optB88-vdW is close kin to rev-vdW-DF2, so their agreement shows little, and RPBE has no dispersion, so it binds large fragments too weakly. A star marks what is adsorbed. Each fragment is alone in its cell on a clean face, where a film that grows is crowded and rough. Energies are electronic, with no zero-point energy unless they say so. Against 9 binding energies of H, O and small molecules on Ru, Rh and Ir, derived from measurements, the mean absolute error was 0.33 eV (29% of the mean size) in rev-vdW-DF2, 0.49 (43%) in r²SCAN+rVV10, 0.33 (29%) in optB88-vdW and 0.29 (25%) in RPBE. In rev-vdW-DF2, all of them were too strong. RPBE's error is mostly that of NH₃ and two alkanes, which it binds too weakly or not at all. In rev-vdW-DF2, 7 differences between them of over 0.2 eV (0.61 on average) were 25% off, and 100% had the right sign. So rev-vdW-DF2 missed our pass mark (0.2 eV and 25%, with differences under 50% off and 85% right in sign). Trends between faces are barely tested. No measured case had a halogen, a precursor or a large ligand, or was on Mo or a compound. In all 26 whole reactions that were checked against tabulated enthalpies (of metal halides, carbonyls and RuO₄), all four methods put the way from the gaseous precursor to the film too far uphill, by a mean 1.6 to 1.9 eV a molecule (47% to 57% of the mean size). Their spread doesn't show this error, and how it's shared among the steps is unknown."], "members": [{"member": "MnP-type RhSi(011)", "rev-vdW-DF2": -5.73, "r²SCAN+rVV10": -6.4, "optB88-vdW": -6.03, "RPBE": -3.91}, {"member": "Rh(100)", "note": "It has a ligand that touches its Rh only by another atom than the usual P, which is 3.09 Å away. It has a ligand that touches its Rh only by another atom than the usual P, which is 3.09 Å away.", "rev-vdW-DF2": -5.44, "r²SCAN+rVV10": -6.47, "optB88-vdW": -5.73, "RPBE": -3.24}, {"member": "Rh(111)", "rev-vdW-DF2": -4.75, "r²SCAN+rVV10": -5.46, "optB88-vdW": -5.13, "RPBE": -3.12}, {"member": "Rh(211)", "note": "In DFT 2 of its 5 starts didn't stay whole, and the lowest of those became Rh(PF3)* + PF3*, so this minimum may be a high and short-lived one, whose energy is no guide to how strongly the face binds it.", "rev-vdW-DF2": -5.91, "r²SCAN+rVV10": -6.75, "optB88-vdW": -6.24, "RPBE": -3.97}, {"member": "RhAl(110)", "rev-vdW-DF2": -5.35, "r²SCAN+rVV10": -5.98, "optB88-vdW": -5.71, "RPBE": -3.72}], "agreement": {"margin": 0.05, "all methods but RPBE": {"on_each_member's_sign": {"agree": 5, "disagree": 0}, "on_each_pair's_order": {"agree": 8, "disagree": 1, "too_close_to_tell": 1}}, "all methods": {"on_each_member's_sign": {"agree": 5, "disagree": 0}, "on_each_pair's_order": {"agree": 8, "disagree": 2}}, "r²SCAN+rVV10 against rev-vdW-DF2": {"on_each_member's_sign": {"agree": 5, "disagree": 0}, "on_each_pair's_order": {"agree": 9, "disagree": 1}, "mean_difference": -0.776, "mean_absolute_difference_as_percent_of_the_mean_size": 14.3, "mean_absolute_difference_in_changes_between_members_as_percent_of_their_mean_size": 35.9}, "optB88-vdW against rev-vdW-DF2": {"on_each_member's_sign": {"agree": 5, "disagree": 0}, "on_each_pair's_order": {"agree": 9, "disagree": 0, "too_close_to_tell": 1}, "mean_difference": -0.332, "mean_absolute_difference_as_percent_of_the_mean_size": 6.1, "mean_absolute_difference_in_changes_between_members_as_percent_of_their_mean_size": 8.9}, "RPBE against rev-vdW-DF2": {"on_each_member's_sign": {"agree": 5, "disagree": 0}, "on_each_pair's_order": {"agree": 9, "disagree": 1}, "mean_difference": 1.84, "mean_absolute_difference_as_percent_of_the_mean_size": 33.9, "mean_absolute_difference_in_changes_between_members_as_percent_of_their_mean_size": 53.7}}}]}